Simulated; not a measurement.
{"formula": "Al2Si2O5(OH)4", "space_group": "Cc", "property": "band gap", "method": {"name": "HSE06, without phonons or spin–orbit coupling, but for the values that name the coupling", "program": "dft"}, "notes": ["Coordinates of k are in the reciprocal axes of the conventional cell."], "values": {"band_gap_eV": 7.13, "gap_type": "indirect", "valence_top_at": "zone-boundary point k = (0, 1, 0)", "conduction_bottom_at": "Γ", "least_direct_gap_eV": 7.23, "least_direct_gap_at": "Γ", "band_gap_with_spin_orbit_eV": 7.13}, "structure": {"cell": {"a": 5.115, "b": 8.864, "c": 14.312, "beta": 94.86}, "sites": [["Al", "4a", 0, 0.089, 0], ["Al", "4a", 0.0064, 0.2464, 0.4992], ["H", "4a", 0.1407, 0.2398, 0.8669], ["H", "4a", 0.1181, 0.078, 0.3676], ["H", "4a", 0.0774, 0.4849, 0.4144], ["H", "4a", 0.4278, 0.1729, 0.5793], ["Si", "4a", 0.39, 0.1038, 0.1908], ["Si", "4a", 0.4023, 0.4322, 0.1914], ["O", "4a", 0.1141, 0.0783, 0.435], ["O", "4a", 0.1243, 0.4891, 0.2231], ["O", "4a", 0.1314, 0.0425, 0.238], ["O", "4a", 0.1722, 0.3942, 0.4323], ["O", "4a", 0.1749, 0.2342, 0.9341], ["O", "4a", 0.3326, 0.2668, 0.5742], ["O", "4a", 0.333, 0.1153, 0.0787], ["O", "4a", 0.4067, 0.4236, 0.0792], ["O", "4a", 0.4595, 0.2668, 0.238]], "relaxed_in": "r²SCAN+rVV10", "starting_structure": "a measured one from the Crystallography Open Database"}, "ground_state": {"method": "r²SCAN+rVV10", "program": "dft", "energy_above_hull_meV_per_atom": 9, "band_gap_eV": 5.84, "magnetic_order": "none"}, "notes_on_the_results": {"notes": ["Spin–orbit coupling doesn't change the gap in r²SCAN on this structure, and so is taken not to change HSE06's."], "on_the_method": {"known_error": "In our tests on 19 crystals other than halides to which it gave over 6 eV, HSE06 missed the measured gap, mostly an edge of absorption, by 0.65 eV on average, and was usually too narrow."}}, "run_times": {"this_property": ["HSE06 single point with band energies (34 atoms, 30 k-points, bands at 5 k-points): 41 s on 16 vCPUs (AMD EPYC).", "r²SCAN single point (34 atoms, 30 k-points): 15 s on 4 vCPUs (AMD EPYC).", "r²SCAN single point (34 atoms, 120 k-points): 13 s on 16 vCPUs (AMD EPYC).", "r²SCAN single point with band energies, 2 runs (34 atoms, 30 k-points): 12 s (bands at 27 k-points) and 25 s (bands at 78 k-points) on 16 vCPUs.", "r²SCAN+SOC single point with band energies (34 atoms, 30 k-points, with a search for the band edges over many further k-points): 88 s on 16 vCPUs (AMD EPYC).", "Together these used 49 vCPU-minutes.", "Of these, the runs added for a study of the band edges with spin–orbit coupling (methods run: r²SCAN, r²SCAN+SOC) used 38 vCPU-minutes.", "A calculation may also rest on runs that weren't added for it."]}}